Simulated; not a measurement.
{"formula": "C7H13IO5", "space_group": "C2", "property": "Bader charges", "method": {"name": "r²SCAN+rVV10, with Bader's analysis of the density", "program": "our DFT code", "known_error": "In our tests on over 100 crystals, our DFT code's and VASP's mean charges of an element differed by 0.01 e in the median, and by about 0.3 e at most, in perchlorates, where our DFT code's match a calculation with all the electrons."}, "notes": ["Sites are numbered by element in the order of the structure's list, and are given only where an element's atoms differ by 0.05 e or more.", "A Bader charge is not an oxidation state: in a salt it's usually smaller, and in an alloy it also counts how the atoms share the space.", "Our own script averages the atoms' charges, and gives any maximum of the density on a bond between two like atoms of a non-metal or metalloid to those atoms.", "The values leave out spin–orbit coupling.", "The remaining notes are on the crystal's structure and ground state.", "In a crystal of molecules, the gap in r²SCAN+rVV10 was typically 35 to 45% narrower than by G₀W₀ in our tests."], "values": {"mean_charges_e": {"C": 0.33, "H": 0.28, "O": -1.2, "I": 0.09}, "charges_of_unlike_sites_e": {"C1": 0.43, "C2": 0.57, "C3": 0.56, "C4": -0.3, "C5": 0.54, "C6": 0.5, "C7": 0.0, "H1": 0.64, "H2": 0.06, "H3": 0.64, "H4": 0.04, "H5": 0.02, "H6": 0.63, "H7": 0.04, "H8": 0.64, "H9": 0.08, "H10": 0.03, "H11": 0.08, "H12": 0.04, "H13": 0.65, "O1": -1.21, "O2": -1.26, "O3": -1.2, "O4": -1.11, "O5": -1.22}, "mean_basin_volumes_Å3": {"C": 8.0, "H": 4.6, "O": 15.8, "I": 48.0}}, "structure": {"cell": {"a": 17.356, "b": 4.631, "c": 13.148, "beta": 111.85}, "sites": [["C", "4c", 0.087, 0, 0.1644], ["C", "4c", 0.102, 0.2574, 0.7053], ["C", "4c", 0.1216, 0.3469, 0.6055], ["C", "4c", 0.1621, 0.413, 0.8038], ["C", "4c", 0.2121, 0.2764, 0.6274], ["C", "4c", 0.2305, 0.9581, 0.2786], ["C", "4c", 0.2377, 0.4948, 0.8126], ["H", "4c", -0.0004, 0.4995, 0.6646], ["H", "4c", 0.0276, 0.9088, 0.1582], ["H", "4c", 0.0367, 0.988, 0.3582], ["H", "4c", 0.0911, 0.2231, 0.1937], ["H", "4c", 0.0913, -0.0027, 0.0835], ["H", "4c", 0.1053, 0.7918, 0.3437], ["H", "4c", 0.0824, 0.2201, 0.5348], ["H", "4c", 0.0908, 0.6913, 0.5099], ["H", "4c", 0.1128, 0.0246, 0.7177], ["H", "4c", 0.2237, 0.1736, 0.3098], ["H", "4c", 0.221, 0.0988, 0.1134], ["H", "4c", 0.2217, 0.049, 0.6513], ["H", "4c", 0.2411, 0.5055, 0.5161], ["O", "4c", 0.0177, 0.2996, 0.6876], ["O", "4c", 0.0635, 0.7974, 0.3773], ["O", "4c", 0.1048, 0.6452, 0.5878], ["O", "4c", 0.1502, 0.8247, 0.2405], ["O", "4c", 0.2306, 0.3034, 0.5314], ["I", "4c", 0.1231, 0.4917, 0.9353]], "relaxed_in": "r²SCAN+rVV10", "starting_structure": "a measured one from the Crystallography Open Database"}, "ground_state": {"method": "r²SCAN+rVV10", "program": "our DFT code", "energy_above_hull_meV_per_atom": 222, "magnetic_order": "none"}, "notes_on_the_results": {"notes": ["The remaining notes are on the crystal's structure and ground state.", "Its volume ends 5% smaller than in the measured structure from which it began. The calculation leaves out thermal and zero-point expansion."]}, "run_times": {"this_property": ["Our DFT code, r²SCAN+rVV10 single point with Bader charges (52 atoms, 120 k-points): 42 s on 16 vCPUs (Intel Xeon)."]}}